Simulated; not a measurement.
{"formula": "Cs2PtTeSe", "space_group": "Imm2", "property": "spin–orbit splittings at the band edges", "method": {"name": "r²SCAN with spin–orbit coupling", "program": "dft", "known_error": "In our tests on 11 semiconductors with no atom heavier than tellurium, r²SCAN's split-off energies were typically 5% under the measured ones (in Carrier and Wei, arXiv:cond-mat/0403409), while its gaps are usually too narrow, and its spin splittings have had only one test against measurement (Sakano et al., arXiv:1205.3005)."}, "notes": ["The bands, and so the gap, were made self-consistent with spin–orbit coupling, with no atom moved.", "Coordinates of k are in the reciprocal axes of the conventional cell.", "The remaining notes are on the crystal's structure and ground state.", "Without spin–orbit coupling, a narrow gap in r²SCAN+rVV10 of a compound of Sb, Te, Hg or Tl can be too wide as well as too narrow."], "structure": {"cell": {"a": 3.926, "b": 10.944, "c": 8.034}, "sites": [["Cs", "4d", 0, 0.196, 0], ["Pt", "2a", 0, 0, 0.474], ["Te", "2b", 0, 0.5, 0.1912], ["Se", "2b", 0, 0.5, 0.7754]], "relaxed_in": "r²SCAN+rVV10", "starting_structure": "a calculated one from the Open Quantum Materials Database"}, "values": {"r²SCAN_gap_without_the_coupling_eV": 1.19, "r²SCAN_gap_with_the_coupling_eV": 1.13, "valence_top_at": "near k = (0, 0.04, 0)", "conduction_bottom_at": "near k = (0.27, 0, 0.53)", "valence_spin_splitting_meV": 4, "valence_spin_splitting_coefficient_α_eV_Å": 0.09, "conduction_spin_splitting_meV": 62}, "ground_state": {"method": "r²SCAN+rVV10", "program": "dft", "energy_above_hull_meV_per_atom": 15, "magnetic_order": "none"}, "notes_on_the_results": {"notes": ["Without the coupling, neither edge is a threefold level that lies clear of the other bands, so no split-off energy is given.", "Spins at the valence edge: the band's two branches lie 4.2 meV apart. The edge lies 0.024 Å⁻¹ from Γ, where time reversal makes them meet, and under 1 meV higher than the band there. Near Γ they part by 2αk, with a linear coefficient α of 0.09 eV Å along [0 1 0] and next to nothing across it. The spins keep mostly to one axis, along [1 0 0]. Their component along it makes up 100% of their squared length, with each direction of k weighted by its splitting squared. Rashba's pattern makes up 44% of the spins' squared length, with the same weights.", "Spins at the conduction edge: the band's two branches lie 62 meV apart, with their spins along [0 1 0]. The edge is a valley away from the k-points at which time reversal makes them meet, so it has no linear coefficient. Of such points the band comes nearest to the edge at the zone-boundary point k = (0.5, 0, 0.5), 325 meV higher, near which its branches part by 2αk, with α of 0.11 eV Å along [0 1 0] and next to nothing across it."]}, "run_times": {"this_property": ["r²SCAN single point, 2 runs (5 atoms): 8 s (72 k-points) and 17 s (288 k-points) on 4 vCPUs (Intel Xeon).", "r²SCAN single point with band energies, 3 runs (5 atoms, 72 k-points): from 9 s (bands at 37 k-points) to 18 s (bands at 76 k-points) on 4 vCPUs, summing to 36 s.", "r²SCAN+SOC single point with band energies (5 atoms, 72 k-points, with a search for the band edges over many further k-points): 20 s on 16 vCPUs (Intel Xeon).", "Together these used 9.4 vCPU-minutes."]}}